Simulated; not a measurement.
{"formula": "SrPd2Ge", "space_group": "R-3m", "property": "optical response and colour of a metal", "method": {"name": "r²SCAN", "program": "dft", "known_error": "In our tests on 21 metals, its reflectance near 633 nm missed the measured one by 4 percentage points in the median, but by 19 to 28 in copper, TiN and AuAl₂, and in an earlier test by 38 in VN."}, "notes": ["The spectrum is that of independent particles, without local fields or spin–orbit coupling. The free electrons' damping isn't calculated, but taken as 0.1 eV. The transitions between bands are smeared by 0.1 eV, and their lifetimes, which would smooth peaks and dips, are left out.", "A reflectance is a flat surface's at normal incidence, and the colour is that of its mirror reflection in daylight. They and ε are means over polarisations. The film is free-standing and has that mean ε, and the sunlight is AM1.5G. The sphere is far smaller than the wavelength, and a value for a range is a mean over photon energy.", "The lowest plasmon is taken as the first energy at which ε₁ rises through zero with an ε₂ under 2, or under 5 if that zero is sharp. The strongest peak of energy loss can lie far higher. Over 8 eV ε₁ often grazes zero, so the plasmon can be many eV wide, and another zero could have counted. Its energy hasn't been tested against measurement."], "values": {"unscreened_plasma_energy_of_free_electrons_eV": 6.32, "least_unscreened_plasma_energy_over_polarisations_eV": 2.33, "polarisation_of_plasmon_and_onset": "across c", "lowest_plasmon_eV": 10.52, "interband_onset_eV": null, "reflectance_percent": {"450 nm": 45, "550 nm": 48, "633 nm": 60, "650 nm": 65}, "permittivity_at_633_nm": {"ε1": -4.3, "ε2": 6.9}, "interband_ε2": {"0.5 eV": 2.6, "0.75 eV": 2.6, "1 eV": 2.4, "1.25 eV": 2.6, "1.5 eV": 9.0, "2 eV": 6.4, "3 eV": 5.0, "5 eV": 5.4}, "plasmonic_quality_−ε1/ε2_at_633_nm": 0.62, "colour_CIELAB": {"L*": 76, "a*": 4, "b*": 6, "C*": 7}, "sunlight_absorbed_by_an_opaque_piece_percent": 37, "daylight_through_a_10_nm_film_percent": 50, "width_of_hyperbolic_range_eV": 0.82, "absorption_of_a_small_sphere_in_water_um2_per_um3": {"400 to 700 nm": 37, "700 to 1350 nm": 2.8}, "mean_interband_ε2_from_800_to_2500_nm": 3.4}, "structure": {"cell": {"a": 4.374, "c": 15.834}, "sites": [["Sr", "3a", 0, 0, 0], ["Pd", "6c", 0, 0, 0.1981], ["Ge", "3b", 0, 0, 0.5]], "relaxed_in": "r²SCAN", "starting_structure": "a calculated one from the Alexandria database"}, "ground_state": {"method": "r²SCAN", "program": "dft", "energy_above_hull_meV_per_atom": 45, "magnetic_order": "none"}, "notes_on_the_results": {"notes": ["The free electrons' plasma energy is 6.32 eV (7.6 across c and 2.3 along c). The plasmon is given for light polarised across c, where the crystal conducts best. That polarisation's ε₁ first rises through zero at 3.20 eV, but with an ε₂ of 4.3 that is too damped to count as a plasmon. With such a loss a zero counts only if its width is under a fifth of its energy, and this one's width is 2.03 eV. The lowest zero that is sharp, or has little loss, is the plasmon at 10.52 eV.", "Up to 8 eV, the mean ε₂ of the transitions between bands has local peaks of 11 at 1.6 eV and 7.1 at 4.0 eV. For light polarised across c, the ε₂ of the transitions between bands is already over 1 at 0.3 eV, the lowest energy that is looked at, so no onset is given. A clear window, in which it stays under 1 just above the plasmon, is looked for only where the plasmon lies under 5 eV.", "At 633 nm, by axis, ε is −6.4 + 4.6i across c and 0.07 + 12i along c. Depending on the polarisation, it reflects 68% across c and 44% along c, a contrast of 23 points by the unrounded values.", "Between 0.5 and 5 eV, a small sphere of it in water absorbs with its most prominent peak at 2.86 eV, where its cross-section for each volume is 55 μm² per μm³ and ε is −2.3 + 4.0i for the polarisation that absorbs most. By 5 eV that cross-section has risen further, to 74. The sphere's plasmon needs ε₁ near −3.5 and a small ε₂.", "From 0.69 eV to 1.51 eV the crystal is hyperbolic: ε₁ is negative for one polarisation and positive for another, and in both larger in size than ε₂. The loss matters least at 1.06 eV, where ε is −44 + 7.5i across c and 12 + 2.0i along c. Its lower end is set by the positive ε₁, and just beyond it ε is 2.8 + 2.9i along c. Its upper end is set by the positive ε₁, and just beyond it ε is 22 + 23i along c.", "The remaining notes are on the crystal's structure and ground state.", "Another structure of this formula, one from Alexandria in space group Pnma, lies 40 meV per atom below the crystal."]}, "run_times": {"this_property": ["r²SCAN single point with independent-particle optics (4 atoms, 700 k-points, 175-point k-mesh for the optics, 72 bands, k·p interpolation between the k-points): 2.0 min on 4 vCPUs (Intel Xeon)."]}}